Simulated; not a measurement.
{"formula": "Cu3VTe4", "space_group": "P-43m", "property": "electronic permittivity and Born charges", "method": {"name": "HSE06 perturbation theory, with the ions held, on the structure from r²SCAN+rVV10", "program": "dft", "known_error": "In our tests of HSE06 on 19 crystals without moments, the electronic permittivity was typically 2% from the measured one, and at worst 35% too low."}, "notes": ["The structure's stability wasn't tested in HSE06.", "The values leave out spin–orbit coupling.", "The remaining notes are on the crystal's structure and ground state.", "r²SCAN+rVV10 puts Cu's and Ag's filled d levels too high, so such a compound's gap is typically 0.6 to 1.1 eV too narrow, and can close."], "caution": "Some of these results are doubtful; see the notes after them.", "values": {"electronic_permittivity": null, "refractive_index": null, "principal_refractive_indices": null, "birefringence": null, "reflectance_below_the_gap": null, "electronic_polarisability_Å3_per_formula_unit": null, "electronic_permittivity_tensor": null, "born_charges_e": null}, "structure": {"cell": {"a": 5.846}, "sites": [["Cu", "3c", 0, 0.5, 0.5], ["V", "1b", 0.5, 0.5, 0.5], ["Te", "4e", 0.2467, 0.2467, 0.2467]], "relaxed_in": "r²SCAN+rVV10", "starting_structure": "a calculated one from the Materials Project"}, "ground_state": {"method": "r²SCAN+rVV10", "program": "dft", "energy_above_hull_meV_per_atom": 0, "magnetic_order": "none"}, "notes_on_the_results": {"notes": ["The numbers that follow are only as calculated, and are too unsure to count as results. The response to a field didn't converge with the k-points of our usual mesh, and no finer one was run. The DFT code puts the error of ε∞ at 0.6.", "Electronic permittivity ε∞, with the ions held: 9.19. Well below the gap and above the vibrations, the mean gives a refractive index of 3.032.", "Born charges in e, as means over directions: Cu +0.09, V +1.07, Te −0.34 (principal values −1.92, +0.46 and +0.46).", "Where the gap without exact exchange is narrow or closed, as it is here, HSE06's electronic permittivity can be far off."]}, "run_times": {"this_property": ["HSE06 single point (8 atoms, 54 k-points): 30 s on 16 vCPUs (AMD EPYC).", "HSE06 DFPT permittivity and Born charges with their ground state (8 atoms, 54 k-points, 96-point k-mesh for the field's response in a reduced basis, 2×2×2 k-mesh for the exact exchange in that response): 9.2 min on 32 vCPUs (AMD EPYC).", "Together these used 5.0 vCPU-hours."]}}